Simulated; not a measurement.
{"conductor": "TaN (WC type)", "space_group": "P-6m2 (187)", "shape": "a free-standing wire along [2-1-10]", "atoms_in_the_bare_cut's_repeat": "Ta4N4", "nominal_diameter_nm_at_r²SCAN's_lattice": 0.61, "series": ["The wires of TaN (WC type) along [2-1-10]"], "about": "The ballistic conductance counts the channels that are open along the current, with the atoms at rest. It's the most that this perfect periodic structure could pass, with ideal contacts, and isn't a resistivity: a real line conducts far less once it's longer than a mean free path, and roughness can scatter its surface's states most.", "method": "Plane-wave PAW DFT in VASP, in r²SCAN, PBEsol and RPBE, at 450 eV, with the datasets N and Ta_pv, about 11 Å of vacuum and no dipole correction. The structure is r²SCAN's, and in PBEsol and RPBE it's scaled evenly to that method's own bulk volume, without being relaxed again. The self-consistent run, which gives the work function, has a Gaussian smearing of 0.06 eV, and k-points that span 60 Å or more. In its fixed potential we took the bands and their slopes at 132 k-points in r²SCAN, on a mesh that is 8 times as fine near the Fermi level. Our own script then continued each level linearly across its cell of that mesh, found the chemical potential at 300 K, and averaged the number of open channels over the electrons' energies. The bulk's values are calculated likewise, along the same direction. The nominal diameter and cross-section are those of a cylinder that holds the conductor's atoms at the bulk's mean volume for an atom. The excess energy is at 0 K, over as much of the bulk crystal as its atoms make. 1 fΩ m² is 10⁻¹⁵ Ω m², and one quantum is 77.5 µS.", "structure_found_by": "Of the round cuts of about this diameter through the crystal, we took the one that breaks the fewest bonds for its girth and keeps near the formula, by a count of bonds and not by DFT. It keeps r²SCAN's bulk lattice along its axis, in the shortest repeat. PBEsol relaxed all its atoms, both as cut and from a shaken start with no symmetry. The shaken one ended no lower, to within 5 meV, so r²SCAN then relaxed the other. Longer repeats and other packings weren't searched, so it needn't be the lowest form, and a real wire might reconstruct or break up. r²SCAN's relaxation has 0.1 eV of smearing, and k-points that span 40 Å or more. With those it also tried a start with parallel moments and one with mixed signs. The cell is 0.158 eV lower with moments, so it was relaxed again with them, and the other methods start from those. Each method's final run also started from larger moments, whose state is taken, with no further relaxation, if it's over 3 meV lower. r²SCAN was also searched again with its final run's settings, from parallel and mixed moments, and the lowest settled state is taken if it's over 3 meV lower, in that method alone and with no further relaxation. Another magnetic order may be lower still.", "tests": "Our sums gave free electrons' exact conductance within 1% in one, two and three dimensions, but they can miscount at a node or a small gap, usually upwards, unless the mesh there is very fine. Several metals' bulk conductances are within about 1% of those that a second code, our DFT code, gave by another method, and CoSi's and CuAl2's within 3%. A finer mesh moved most tested bulks' by at most about 1%. In six wires, of Cu, Ru, Mo, NiAl, CoSi and NbAs, a cutoff of 600 eV, 5 Å more vacuum or denser k-points in the self-consistent run moved r²SCAN's conductance by at most 1.3%, its excess energy by 0.2% and its work function by 0.09 eV (2%). Two other settings matter more. ", "lab_check": "The conductance hasn't been checked against measurements. The work functions missed our check, on 24 clean faces of ten elements, in films of 1.5 nm or more, against Derry, Kern and Worth's recommended values (as arXiv:1902.07811 quotes them). On average r²SCAN's were 0.28 eV (5.9%) off, PBEsol's 0.20 eV (4.2%) and RPBE's 0.41 eV (8.7%), mostly too low, where our mark was 5%. Their changes between faces were 38 to 43% off, against a mark of 35%, though about 89% had the right sign.", "doubts": ["Some of these results are doubtful; see the notes after them."], "results": {"r²SCAN": {"ballistic_conductance_along": {"[2-1-10]": {"in_quanta_of_2e2_over_h": 3.0, "per_area_of_the_cross_section_per_fOhm_m2": 0.791, "the_bulk's_per_fOhm_m2": 0.0358, "over_the_bulk's": 22.1, "quanta_with_the_chemical_potential_shifted_by_eV": {"-0.2": 1.78, "-0.1": 2.92, "+0.1": 2.97, "+0.2": 2.42}, "percent_in_the_up_spin": 50, "conductivity_over_the_bulk's_if_all_states_had_one_lifetime": 25.0}}, "density_of_states_at_the_chemical_potential_per_eV_and_atom_of_the_conductor": 0.325, "the_bulk's_density_of_states": 0.0277, "work_function_eV": 4.26, "excess_energy_eV_per_atom": 1.397, "excess_energy_per_nominal_surface_J_m2": 3.17, "moments_in_the_atoms'_spheres_muB": {"least": -0.35, "most": 0.35, "sum": 0.0}}, "PBEsol": {"lengths_scaled_by": 0.9952, "ballistic_conductance_along": {"[2-1-10]": {"in_quanta_of_2e2_over_h": 3.12, "per_area_of_the_cross_section_per_fOhm_m2": 0.831, "the_bulk's_per_fOhm_m2": 0.0464, "over_the_bulk's": 17.9, "quanta_with_the_chemical_potential_shifted_by_eV": {"-0.2": 2.27, "-0.1": 3.63, "+0.1": 2.95, "+0.2": 2.32}, "percent_in_the_up_spin": 50, "conductivity_over_the_bulk's_if_all_states_had_one_lifetime": 17.9}}, "density_of_states_at_the_chemical_potential_per_eV_and_atom_of_the_conductor": 0.438, "the_bulk's_density_of_states": 0.0345, "work_function_eV": 4.32, "excess_energy_eV_per_atom": 1.457, "excess_energy_per_nominal_surface_J_m2": 3.34, "moments_in_the_atoms'_spheres_muB": {"least": -0.27, "most": 0.27, "sum": 0.0}}, "RPBE": {"lengths_scaled_by": 1.0087, "ballistic_conductance_along": {"[2-1-10]": {"in_quanta_of_2e2_over_h": 3.0, "per_area_of_the_cross_section_per_fOhm_m2": 0.777, "the_bulk's_per_fOhm_m2": 0.0413, "over_the_bulk's": 18.8, "quanta_with_the_chemical_potential_shifted_by_eV": {"-0.2": 2.08, "-0.1": 2.87, "+0.1": 2.95, "+0.2": 2.26}, "percent_in_the_up_spin": 50, "conductivity_over_the_bulk's_if_all_states_had_one_lifetime": 20.3}}, "density_of_states_at_the_chemical_potential_per_eV_and_atom_of_the_conductor": 0.371, "the_bulk's_density_of_states": 0.034, "work_function_eV": 4.16, "excess_energy_eV_per_atom": 1.18, "excess_energy_per_nominal_surface_J_m2": 2.64, "moments_in_the_atoms'_spheres_muB": {"least": -0.32, "most": 0.32, "sum": 0.0}}, "PBEsol+SOC": {"no_result": "It's magnetic in PBEsol, and we added spin–orbit coupling only where there are no moments."}}, "agreement_on_the_conductance_per_area": {"[2-1-10]": {"range_across_methods_as_percent_of_their_mean": 7, "it_is": "above the bulk's in every method"}}, "inside_the_wire": {"about": "In r²SCAN. The shares of the conductance along [2-1-10] weigh each state by its projections on the atoms' spheres, which favour d orbitals.", "a_bond_joins_atoms_of_the_ideal_cut_within_A": 2.67, "percent_of_the_bulk's_bonds_lost": 33, "mean_change_in_a_bond's_length_percent": -5.1, "widest_distance_across_between_nuclei_A": 5.2, "percent_of_atoms_that_lost_a_bond": 88, "percent_of_the_conductance_on_those": 98}, "structure_in_r²SCAN": {"repeat_A": [[2.9372, 0.0, 0.0]], "currents'_directions": {"[2-1-10]": [1.0, 0.0, 0.0]}, "atoms_A": [["N", 0.0, 4.225, 7.781], ["N", 1.469, 4.225, 5.475], ["Ta", 0.0, 5.598, 6.156], ["Ta", 0.0, 2.852, 6.156], ["Ta", 1.468, 5.736, 8.552], ["Ta", 1.469, 2.714, 8.552], ["N", 0.0, 6.84, 7.935], ["N", 0.0, 1.61, 7.936]], "their_moments_muB": [0.0, 0.0, -0.35, 0.35, -0.01, 0.01, 0.0, 0.0]}, "notes_on_the_results": {"doubts": ["It has moments in r²SCAN, unlike the bulk in these runs. r²SCAN tends to overestimate a metal's moments, so they may be too large or spurious."]}, "run_times": ["r²SCAN relaxation of a bulk crystal, in VASP, 2 runs (2 atoms): 12 to 44 s each on 16 vCPUs (AMD EPYC, Intel Xeon).", "r²SCAN bands of a bulk crystal, in VASP (2 atoms): 494 s on 16 vCPUs (AMD EPYC).", "PBEsol relaxation of a bulk crystal, in VASP, 2 runs (2 atoms): 13 to 15 s each on 16 vCPUs (Intel Xeon).", "PBEsol bands of a bulk crystal, in VASP (2 atoms): 133 s on 16 vCPUs (Intel Xeon).", "RPBE relaxation of a bulk crystal, in VASP, 2 runs (2 atoms): 20 to 30 s each on 16 vCPUs (AMD EPYC).", "RPBE bands of a bulk crystal, in VASP (2 atoms): 160 s on 16 vCPUs (AMD EPYC).", "PBEsol bands with spin–orbit coupling of a bulk crystal, in VASP (2 atoms): 772 s on 16 vCPUs (AMD EPYC).", "PBEsol relaxation of a wire, in VASP, 2 runs (8 atoms): 133 to 142 s each on 16 vCPUs (AMD EPYC).", "r²SCAN relaxation of a wire, in VASP, 2 runs (8 atoms): 149 to 422 s each on 16 vCPUs (AMD EPYC, Intel Xeon).", "r²SCAN single point of a wire, in VASP, 5 runs (8 atoms): 124 to 1,720 s each on 16 vCPUs (AMD EPYC, Intel Xeon).", "r²SCAN bands of a wire, in VASP (8 atoms): 1,074 s on 16 vCPUs (AMD EPYC).", "r²SCAN single point of a bulk crystal, in VASP (2 atoms): 99 s on 16 vCPUs (AMD EPYC).", "PBEsol bands of a wire, in VASP (8 atoms): 481 s on 16 vCPUs (Intel Xeon).", "PBEsol single point of a wire, in VASP (8 atoms): 98 s on 16 vCPUs (AMD EPYC).", "PBEsol single point of a bulk crystal, in VASP (2 atoms): 27 s on 16 vCPUs (AMD EPYC).", "RPBE bands of a wire, in VASP (8 atoms): 785 s on 16 vCPUs (AMD EPYC).", "RPBE single point of a wire, in VASP (8 atoms): 90 s on 16 vCPUs (Intel Xeon).", "RPBE single point of a bulk crystal, in VASP (2 atoms): 30 s on 16 vCPUs (Intel Xeon)."]}